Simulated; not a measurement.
{"reaction": "[Pb(H₃SiO₄)(H₂O)₃]⁺ + H₃SiO₄⁻ ⇌ [Pb(H₃SiO₄)₂(H₂O)₂] + H₂O", "what": "Binding of H₃SiO₄⁻, to give Pb(II) with 2 × silicate, at a net charge of 0", "ligand": {"name": "silicate", "as_a_neutral_molecule": "H₄SiO₄", "SMILES_without_its_movable_protons,_and_with_its_donors_numbered": "[O-:1][Si]([O-:2])([O-:3])[O-:4]"}, "about": "An equilibrium in water at 25 °C and infinite dilution, of the sort that decides what wet etches, cleans and polishes dissolve and keep in solution. A complex here has one central atom, and is given in its lowest form found, with whatever number of bound waters that has. Ions and ligands are crossed to fill series, so many of these species would really precipitate, polymerise or react further, or form too slowly to be seen, and none of that is considered.", "series": ["Binding of H₃SiO₄⁻, to give M(II) with 2 × silicate, at a net charge of 0", "Binding of L, with a charge of −1, to give Pb(II) with 2 × L, at a net charge of 0", "Binding of H₃SiO₄⁻, to give Pb(II) with n × silicate, at a net charge of +2 − n"], "method": {"solvent": "There are two models of the water, both inside a continuum. The fuller one gives each solute 12 explicit outer waters, beyond any that are bound to its centre. The other has no outer waters. The continuum has no hydrogen bonds, and hydrates small or highly charged ions too weakly, so without outer waters a reaction that neutralises charge is often too favourable by many powers of ten.", "structures": "The learned potential OrbMol-v2, with a cheap continuum and corrections from DFT, searched the number of bound waters, the donors, the protons' places, the shape and the conformation. The lowest forms were then relaxed in B3LYP-D4 by PySCF, in C-PCM water with SMD's radii, with def2-SVP on H to F, def2-TZVP on heavier atoms (less the main groups' f functions), and diffuse functions on N, chalcogens and halogens. They were ranked by their free energy in ωB97M-V, the main method, less 8 kJ/mol for each bound water, which is our estimate of its gain from outer waters. The lowest was given outer waters, as were any close second and any likely form with one or two more bound waters, which may last only among outer ones. The lowest of those was then taken, by that method and the potential's vibrations, or by DFT's own where those were in doubt. It's used in every method. The model with no outer waters uses the form from which that cluster was begun, which needn't be its own lowest. Except under its clusters, a species is described below as it is with no outer waters.", "outer_waters": "The learned potential searched about 250 arrangements of the outer waters on that form, and B3LYP-D4 relaxed the whole of the likeliest cluster in which the solute keeps its protons and ligands. Its vibrations are from one-sided differences of DFT's forces, less the potential's estimate of their anharmonic error. A solute X has the chemical potential of X(H₂O)₁₂, less that of (H₂O)₁₂ at a twelfth of the liquid's concentration. One minimum so stands for the liquid's many arrangements. Bound waters may come off as it relaxes, which leaves more than 12 outer ones, and those further ones are subtracted at water's own chemical potential. The solute's conformation isn't searched again among the waters, so it may keep an inner hydrogen bond that they would really open. A free ligand, or an ion with only water's ligands, usually has the mean of two or three independent searches. Any CCSD(T) value with outer waters is ωB97M-V's, plus what CCSD(T) changes in the reaction without them, in which each proton is for this counted as H₃O⁺ less H₂O. There is none if a species has another form among the waters.", "free_energies": "All methods share the terms for nuclear motion: a rigid rotor with B3LYP-D4's unscaled harmonic vibrations, from differences of its forces, with Grimme's free-rotor entropy for modes under about 100 cm⁻¹. Small imaginary wavenumbers, which waters' nearly free turns often give, count as real. The terms include the spin's multiplicity and the symmetry number, which for a complex and its clusters is that of its donors on the nearest ideal polyhedron, halved if it's chiral and its ligand isn't. A linear complex has the whole molecule's, if that is larger. Other forms, conformers and orbital degeneracy aren't counted. Solutes are at 1 mol/L, and water is the pure liquid.", "energies": "Final energies are single points by PySCF, in the def2-TZVPD basis with density fitting, in SMD's continuum of water at 25 °C, with SMD18's radii for Br and I and at least 2 Å for each metal. Elements past Kr have def2's scalar-relativistic core potentials, and there is no other relativity, no spin–orbit coupling and no counterpoise correction. The second continuum is C-PCM, with 1.2 times the van der Waals radii (1.32 Å for H, and at least 2.4 Å for metals) and no surface tensions. The values in a vacuum are on the same structures. There most ions with two or more negative charges don't bind their last electrons, which only the basis holds in. CCSD(T) is a composite estimate of its basis limit in a vacuum, with ωB97M-V's solvation energy added: Hartree–Fock in quadruple zeta, MP2's correlation extrapolated from triple and quadruple zeta (both by PySCF), and Psi4's DLPNO-CCSD(T) less its local MP2 in triple zeta, with its normal cut-offs, but for a tight one on pairs and looser ones on triples. The bases are jun-cc-pV(n+d)Z for H, B to F and Al to Cl, cc-pwCVnZ for the d block, and aug-cc-pwCVnZ less its highest diffuse shell for the heavier p block, with core potentials from Cu on. The d block's outer cores and the heavier p block's d shells are correlated, and other cores are frozen. On 14 small reactions of ours, the local approximation was 0.014 eV (0.6% of their mean size) from canonical CCSD(T) on average, and at most 0.04 eV (3%), and bound every complex a little too weakly.", "water": "With outer waters, a water molecule's chemical potential is the step from (H₂O)₁₂ to (H₂O)₁₃, by the means of about 16 searches of each. Without them, it's that of one molecule in the continuum, at 55.34 mol/L.", "properties": "Charges, spins and Wiberg's bond orders are of ωB97M-V's orbitals in SMD, in intrinsic atomic orbitals that are built on the free atoms' Hartree–Fock orbitals. The frontier levels are that calculation's too, where the lowest empty one is often a diffuse state, and the dipole is about the centre of mass.", "tests": "Of 464 species that were searched again with twice the starts, 13 came out over 14 kJ/mol lower with outer waters, which is 2.5 powers of ten in a constant, and 13 as much higher. The largest fall was 25 kJ/mol. Of 925 searches of outer waters on ions that had several, 1 ended over 25 kJ/mol above their middle one, or the lower of two. Such a stray is left out, but wouldn't be noticed in a complex with a ligand, which nearly always has only one. In 189 reactions with no outer waters, ωB97M-V/def2-QZVPPD was 2.9 kJ/mol from the main method on average (4.2% of their free energies' mean size). In 189 reactions with no outer waters, ωB97M-V by Psi4 was 0.9 kJ/mol from the main method on average (1.3% of their free energies' mean size).", "runs": "The runs below include those on rival forms, whose warnings needn't apply to the forms that are used."}, "results": [{"model": "with 12 outer waters", "equation": "[Pb(H₃SiO₄)(H₂O)₃]⁺ + H₃SiO₄⁻ ⇌ [Pb(H₃SiO₄)₂(H₂O)₂] + H₂O", "known_error": "Against 553 binding constants that were measured, or follow from measured constants, ωB97M-V's values with 12 outer waters were 2.5 powers of ten off on average (50% of their mean size), with a mean error of +1.8. The other methods' average misses were: PBE0-D3(BJ) 3.3, r²SCAN-D4 2.9, CCSD(T) 2.5 (on 131). Between like-charged cases that differ only in the ion or the ligand, the 2741 changes were off by 67% of their measured mean size, and 92% of the 1754 of a power of ten or more had the right sign. Within one oxidation state, the 2708 changes were off by 67% of their measured mean size, and 92% of the 1736 of a power of ten or more had the right sign. The check of ωB97M-V, whose marks were 2 powers of ten, 50% and 85%, was missed. For the 270 with a ligand that we class, like this one, as binding by one donor, the mean error was +0.3, with a standard deviation of 1.9. For the 47 with this case's charges, the mean error was +0.0, with a standard deviation of 2.1. For the 24 with this ion, the mean error was +0.6, with a standard deviation of 2.6. For the 5 with this ligand, the mean error was −0.6, with a standard deviation of 1.7.", "scatter": "Independent searches of one solute's outer waters scatter by about 6 kJ/mol, which here is a standard deviation of about 1.5 in the value.", "log₁₀ K of binding": {"ωB97M-V": 4.6, "PBE0-D3(BJ)": 3.8, "r²SCAN-D4": 3.9, "CCSD(T)": 5.4}, "agreement": "The 4 methods agree in sign, and span 1.6, or 35% of ωB97M-V's value. They share the structures and the model of the water, whose errors aren't in that spread."}, {"model": "with no outer waters", "equation": "[Pb(H₃SiO₄)(H₂O)₃]⁺ + H₃SiO₄⁻ ⇌ [Pb(H₃SiO₄)₂(H₂O)₂] + H₂O", "known_error": "Against 553 binding constants that were measured, or follow from measured constants, ωB97M-V's values with no outer waters were 9.3 powers of ten off on average (185% of their mean size), with a mean error of +9.3. The other methods' average misses were: PBE0-D3(BJ) 10.0, r²SCAN-D4 10.1, LC-ωPBE-D3(BJ) 10.4, CCSD(T) 9.1 (on 188). Between like-charged cases that differ only in the ion or the ligand, the 2741 changes were off by 121% of their measured mean size, and 93% of the 1754 of a power of ten or more had the right sign. Within one oxidation state, the 2708 changes were off by 120% of their measured mean size, and 93% of the 1736 of a power of ten or more had the right sign. The check of ωB97M-V, whose marks were 2 powers of ten, 50% and 85%, was missed. For the 270 with a ligand that we class, like this one, as binding by one donor, the mean error was +6.9, with a standard deviation of 5.1. For the 47 with this case's charges, the mean error was +7.4, with a standard deviation of 4.2. For the 24 with this ion, the mean error was +7.2, with a standard deviation of 5.2. For the 5 with this ligand, the mean error was +8.7, with a standard deviation of 4.0.", "log₁₀ K of binding": {"ωB97M-V": 8.5, "PBE0-D3(BJ)": 9.5, "r²SCAN-D4": 9.7, "LC-ωPBE-D3(BJ)": 9.1, "CCSD(T)": 9.3}, "agreement": "The 5 methods agree in sign, and span 1.2, or 14% of ωB97M-V's value. They share the structures and the model of the water, whose errors aren't in that spread.", "in_another_continuum": {"ωB97M-V in C-PCM": 14.7}}], "free_energy's_parts_kJ_per_mol": {"ωB97M-V energy in a vacuum": -547.5, "ωB97M-V SMD solvation": 467.6, "B3LYP-D4 nuclear motion, with spin and symmetry": 31.6, "total with no outer waters": -48.3, "ωB97M-V change to the model with outer waters": 22.2, "total with 12 outer waters": -26.1}, "species": [{"species": "[Pb(H₃SiO₄)(H₂O)₃]⁺", "spin": "singlet", "coordination_number": 4, "shape": "distorted seesaw", "bonds_to_the_centre": [{"donor": "O of H₃SiO₄", "B3LYP-D4_lengths_Å": [2.258], "ωB97M-V_bond_orders": [0.49]}, {"donor": "H₂O", "B3LYP-D4_lengths_Å": [2.527, 2.62, 2.621], "ωB97M-V_bond_orders": [0.26, 0.2, 0.21]}], "ωB97M-V_charges_e": {"Pb": 1.35, "H₃SiO₄": -0.6, "H₂O, on average": 0.09}, "the_ligands'_movable_protons_are_on": {"O": 3}, "most_positive_proton": {"on": "O", "ωB97M-V_charge_e": 0.426, "B3LYP-D4_bond_length_Å": 0.969}, "ωB97M-V_levels_eV": {"highest filled": -10.775, "lowest empty": 0.526}, "ωB97M-V_dipole_D": 10.31, "ωB97M-V_SMD_solvation_energy_kJ_per_mol": -372.9, "CCSD_T1_diagnostic": 0.0125, "B3LYP-D4_zero_point_energy_kJ_per_mol": 313.8, "symmetry_number": 1, "searched": {"relaxations by the learned potential": 660, "constitutions ranked by DFT": 68, "forms that DFT began to relax": 14}, "other_forms": [{"form": "[Pb(H₃SiO₄)(H₂O)₄]⁺", "spin": "singlet", "shape": "square pyramidal", "donors": {"O of H₃SiO₄": 1, "H₂O": 4}, "the_ligands'_movable_protons_are_on": {"O": 3}, "free_energy_above_it_with_no_outer_waters_kJ_per_mol": {"ωB97M-V": 9.2, "PBE0-D3(BJ)": 8.7, "r²SCAN-D4": 7.5, "LC-ωPBE-D3(BJ)": 11.5}}, {"form": "[Pb(H₃SiO₄)(H₂O)₂]⁺", "spin": "singlet", "shape": "trigonal pyramidal", "donors": {"O of H₃SiO₄": 1, "H₂O": 2}, "the_ligands'_movable_protons_are_on": {"O": 3}, "free_energy_above_it_with_no_outer_waters_kJ_per_mol": {"ωB97M-V": -3.9, "PBE0-D3(BJ)": -4.7, "r²SCAN-D4": -1.1, "LC-ωPBE-D3(BJ)": -6.1}}], "forms_compared_with_outer_waters": {"about": "Each is from its own search, and as DFT left it. Their free energies are by ωB97M-V and the learned potential's vibrations, and are unsure by about 10 kJ/mol. ", "forms": [{"form": "[Pb(H₃SiO₄)(H₂O)₃]⁺", "spin": "singlet", "shape": "seesaw", "donors": {"O of H₃SiO₄": 1, "H₂O": 3}, "the_ligands'_movable_protons_are_on": {"O": 3}, "free_energy_kJ_per_mol": 0}, {"form": "[Pb(H₃SiO₄)(H₂O)₄]⁺", "spin": "singlet", "shape": "square pyramidal", "donors": {"O of H₃SiO₄": 1, "H₂O": 4}, "the_ligands'_movable_protons_are_on": {"O": 3}, "free_energy_kJ_per_mol": 4}]}, "its_clusters_with_outer_waters": [{"hydrogen_bonds_given_to_the_outer_waters": 7, "hydrogen_bonds_taken_from_them": 5, "ωB97M-V_charge_on_them_e": 0.24, "B3LYP-D4_bonds_to_the_centre_Å": {"O of H₃SiO₄": [2.278], "H₂O": [2.516, 2.575, 2.657]}, "ωB97M-V_chemical_potential_less_that_with_no_outer_waters_kJ_per_mol": -4.8}]}, {"species": "H₃SiO₄⁻", "spin": "singlet", "the_ligands'_movable_protons_are_on": {"O": 3}, "most_positive_proton": {"on": "O", "ωB97M-V_charge_e": 0.409, "B3LYP-D4_bond_length_Å": 0.968}, "ωB97M-V_most_negative_donor's_charge_e": -1.24, "ωB97M-V_levels_eV": {"highest filled": -9.673, "lowest empty": 0.75}, "ωB97M-V_dipole_D": 2.56, "ωB97M-V_SMD_solvation_energy_kJ_per_mol": -328.1, "CCSD_T1_diagnostic": 0.0133, "B3LYP-D4_zero_point_energy_kJ_per_mol": 118.1, "symmetry_number": 3, "searched": {"relaxations by the learned potential": 176, "constitutions ranked by DFT": 1, "forms that DFT began to relax": 5}, "its_clusters_with_outer_waters": [{"hydrogen_bonds_given_to_the_outer_waters": 3, "hydrogen_bonds_taken_from_them": 6, "ωB97M-V_charge_on_them_e": -0.26, "ωB97M-V_chemical_potential_less_that_with_no_outer_waters_kJ_per_mol": -28.3}, {"hydrogen_bonds_given_to_the_outer_waters": 3, "hydrogen_bonds_taken_from_them": 6, "ωB97M-V_charge_on_them_e": -0.26, "ωB97M-V_chemical_potential_less_that_with_no_outer_waters_kJ_per_mol": -24.0}, {"hydrogen_bonds_given_to_the_outer_waters": 3, "hydrogen_bonds_taken_from_them": 6, "ωB97M-V_charge_on_them_e": -0.25, "ωB97M-V_chemical_potential_less_that_with_no_outer_waters_kJ_per_mol": -29.5}]}, {"species": "[Pb(H₃SiO₄)₂(H₂O)₂]", "spin": "singlet", "coordination_number": 4, "shape": "distorted seesaw", "bonds_to_the_centre": [{"donor": "O of H₃SiO₄", "B3LYP-D4_lengths_Å": [2.261, 2.306], "ωB97M-V_bond_orders": [0.49, 0.42]}, {"donor": "H₂O", "B3LYP-D4_lengths_Å": [2.632, 2.826], "ωB97M-V_bond_orders": [0.2, 0.13]}], "ωB97M-V_charges_e": {"Pb": 1.28, "H₃SiO₄, on average": -0.7, "H₂O, on average": 0.05}, "the_ligands'_movable_protons_are_on": {"O": 6}, "most_positive_proton": {"on": "O", "ωB97M-V_charge_e": 0.424, "B3LYP-D4_bond_length_Å": 0.97}, "ωB97M-V_levels_eV": {"highest filled": -10.184, "lowest empty": 0.591}, "ωB97M-V_dipole_D": 11.04, "ωB97M-V_SMD_solvation_energy_kJ_per_mol": -202.6, "CCSD_T1_diagnostic": 0.0133, "B3LYP-D4_zero_point_energy_kJ_per_mol": 377.8, "symmetry_number": 2, "searched": {"relaxations by the learned potential": 308, "constitutions ranked by DFT": 32, "forms that DFT began to relax": 9}, "other_forms": [{"form": "[Pb(H₃SiO₄)₂(H₂O)]", "spin": "singlet", "shape": "trigonal pyramidal", "donors": {"O of H₃SiO₄": 2, "H₂O": 1}, "the_ligands'_movable_protons_are_on": {"O": 6}, "free_energy_above_it_with_no_outer_waters_kJ_per_mol": {"ωB97M-V": -13.2, "PBE0-D3(BJ)": -11.9, "r²SCAN-D4": -8.7, "LC-ωPBE-D3(BJ)": -15.3}}, {"form": "[Pb(H₃SiO₄)(H₄SiO₄)(OH)(H₂O)]", "spin": "singlet", "shape": "seesaw", "donors": {"O of H₃SiO₄": 1, "OH of H₄SiO₄": 1, "OH": 1, "H₂O": 1}, "the_ligands'_movable_protons_are_on": {"O": 6, "O, bound to the centre": 1}, "free_energy_above_it_with_no_outer_waters_kJ_per_mol": {"ωB97M-V": 8.8, "PBE0-D3(BJ)": 7.5, "r²SCAN-D4": 4.4, "LC-ωPBE-D3(BJ)": 7.5}}], "B3LYP-D4_harmonic_wavenumbers_cm⁻¹": "33 37 44 49 76 90 95 111 135 157 162 170 180 204 210 217 225 246 270 301 305 326 350 361 369 376 382 398 408 411 413 427 475 645 689 751 761 774 801 807 829 839 840 888 902 906 926 1004 1019 1071 1089 1571 1576 3298 3388 3417 3495 3802 3805 3807 3811 3818 3821", "B3LYP-D4_atoms_Å": "Pb 0.000 0.000 0.000; O -1.873 -3.037 1.531; Si -0.342 -2.824 2.177; O 0.081 -1.331 1.826; O 0.633 -4.025 1.635; O -0.371 -3.137 3.798; O 0.956 -1.677 -1.262; Si 0.479 -2.966 -2.063; O 1.252 -3.242 -3.495; O -1.098 -2.915 -2.526; O 0.747 -4.278 -1.067; O -2.190 -1.362 -0.527; O 2.804 -0.344 0.101; H -1.666 -2.384 -1.923; H -2.997 -0.825 -0.523; H 2.439 -1.006 -0.535; H 2.198 -3.445 -3.462; H -2.255 -3.927 1.538; H 0.701 -4.135 0.656; H -2.261 -1.996 0.235; H -0.788 -2.474 4.368; H 0.491 -5.155 -1.391; H 3.262 0.310 -0.449", "forms_compared_with_outer_waters": {"about": "Each is from its own search, and as DFT left it. Their free energies are by ωB97M-V and the learned potential's vibrations, and are unsure by about 10 kJ/mol. ", "forms": [{"form": "[Pb(H₃SiO₄)₂(H₂O)₂]", "spin": "singlet", "shape": "seesaw", "donors": {"O of H₃SiO₄": 2, "H₂O": 2}, "the_ligands'_movable_protons_are_on": {"O": 6}, "free_energy_kJ_per_mol": 0}, {"form": "[Pb(H₃SiO₄)₂(H₂O)]", "spin": "singlet", "shape": "trigonal pyramidal", "donors": {"O of H₃SiO₄": 2, "H₂O": 1}, "the_ligands'_movable_protons_are_on": {"O": 6}, "free_energy_kJ_per_mol": 20}]}, "its_clusters_with_outer_waters": [{"hydrogen_bonds_given_to_the_outer_waters": 5, "hydrogen_bonds_taken_from_them": 5, "ωB97M-V_charge_on_them_e": 0.09, "B3LYP-D4_bonds_to_the_centre_Å": {"O of H₃SiO₄": [2.303, 2.343], "H₂O": [2.592, 2.685]}, "ωB97M-V_chemical_potential_less_that_with_no_outer_waters_kJ_per_mol": -18.9}], "the_first_cluster's_B3LYP-D4_atoms_Å": "Pb 0.000 0.000 0.000; O 1.804 -4.445 1.283; Si 1.989 -2.894 0.725; O 0.662 -2.027 0.972; O 2.352 -2.896 -0.886; O 3.324 -2.327 1.493; O 1.956 0.636 -1.036; Si 3.532 0.428 -0.825; O 4.433 1.696 -1.333; O 3.892 0.263 0.783; O 4.083 -0.909 -1.642; O 0.242 -1.694 -2.069; O -0.613 -1.980 3.342; O 1.400 1.069 1.902; H 1.099 -4.980 0.888; H 1.597 -2.564 -1.442; H 3.256 -2.273 2.494; H 4.273 1.989 -2.267; H 3.810 -0.661 1.121; H 3.566 -1.727 -1.452; H 0.395 -1.230 -2.929; H -0.663 -2.085 -2.104; H -0.127 -1.978 2.473; H -1.559 -1.950 3.088; H 2.327 0.880 1.642; H 1.292 0.663 2.800; O 1.136 2.066 -3.092; H 0.444 2.691 -2.830; H 1.416 1.581 -2.257; O 1.120 -0.143 4.303; H 0.883 0.376 5.106; H 0.355 -0.735 4.100; O 3.662 -0.498 -4.415; H 3.856 -0.726 -3.479; H 2.681 -0.522 -4.470; O 0.979 -4.182 4.056; H 0.288 -3.499 3.900; H 1.245 -4.448 3.153; O 3.793 2.263 -3.936; H 3.832 1.324 -4.235; H 2.837 2.397 -3.753; O -1.547 -3.673 0.621; H -0.749 -3.101 0.728; H -2.194 -3.274 1.241; O -2.310 -2.592 -1.700; H -2.078 -3.115 -0.881; H -2.802 -3.193 -2.279; O -3.633 -0.699 -0.142; H -3.199 -1.308 -0.784; H -3.144 0.135 -0.218; O 2.980 -2.198 4.127; H 2.411 -1.403 4.264; H 2.352 -2.949 4.242; O -3.188 -2.029 2.216; H -3.402 -1.480 1.419; H -4.036 -2.253 2.626; O 0.549 1.359 6.560; H 0.007 0.881 7.208; H 0.033 2.155 6.354; O 0.849 -0.313 -4.345; H 0.815 0.622 -4.018; H 0.278 -0.349 -5.127"}], "run_times": ["a search by a learned potential (OrbMol-v2, with a cheap continuum), with single points by B3LYP-D4 in C-PCM water in PySCF (24 atoms): 231 s on 16 vCPUs (Intel Xeon).", "relaxation of the likeliest forms by B3LYP-D4 in C-PCM water, in PySCF, 3 runs (24 to 27 atoms): 536 to 747 s each on 8 vCPUs (AMD EPYC, Intel Xeon).", "a search by a learned potential (OrbMol-v2, with a cheap continuum), with single points and forces by B3LYP-D4 in C-PCM water in PySCF, 3 runs (24 to 32 atoms): 382 to 745 s each on 16 vCPUs (AMD EPYC, Intel Xeon).", "a search by a learned potential (OrbMol-v2, with a cheap continuum), with single points by B3LYP-D4 in C-PCM water in PySCF, 2 runs (3 to 8 atoms): 18 to 67 s each on 8 vCPUs (AMD EPYC).", "relaxation of the likeliest forms by B3LYP-D4 in C-PCM water, in PySCF, 2 runs (3 to 8 atoms): 17 to 177 s each on 4 vCPUs (AMD EPYC).", "vibrations by B3LYP-D4 in C-PCM water, in PySCF, 2 runs (3 to 8 atoms): 5 to 91 s each on 4 vCPUs (AMD EPYC).", "def2-TZVPD single points in PySCF, in four functionals in SMD water, and in ωB97M-V also in C-PCM and a vacuum, 12 runs (3 to 24 atoms): 11 to 1,263 s each on 4 vCPUs (AMD EPYC, Intel Xeon).", "vibrations by B3LYP-D4 in C-PCM water, in PySCF, 6 runs (15 to 23 atoms): 232 to 1,067 s each on 16 vCPUs (AMD EPYC, Intel Xeon).", "a search for forms with more bound waters by a learned potential (OrbMol-v2, with a cheap continuum), with single points by B3LYP-D4 in C-PCM water in PySCF, 2 runs (27 to 29 atoms): 125 to 144 s each on 8 vCPUs (Intel Xeon).", "a search of outer waters by a learned potential (OrbMol-v2, with a cheap continuum), 9 runs (44 to 62 atoms): 579 to 1,519 s each on 32 vCPUs (AMD EPYC, Intel Xeon).", "relaxation with outer waters by B3LYP-D4 in C-PCM water, in PySCF, 5 runs (44 to 57 atoms): 348 to 1,969 s each on 16 vCPUs (AMD EPYC, Intel Xeon).", "def2-TZVPD single points in PySCF, in three functionals in SMD water, 6 runs (54 to 62 atoms): 658 to 1,192 s each on 32 vCPUs (AMD EPYC, Intel Xeon).", "relaxation with outer waters by B3LYP-D4 in C-PCM water, in PySCF, 4 runs (56 to 62 atoms): 685 to 1,199 s each on 32 vCPUs (AMD EPYC, Intel Xeon).", "vibrations with outer waters by B3LYP-D4 in C-PCM water, in PySCF, 9 runs (44 to 62 atoms): 1,371 to 4,104 s each on 32 vCPUs (AMD EPYC, Intel Xeon).", "def2-TZVPD single points in PySCF, in three functionals in SMD water, 3 runs (44 atoms): 546 to 598 s each on 16 vCPUs (AMD EPYC, Intel Xeon).", "relaxation of the likeliest forms by B3LYP-D4 in C-PCM water, in PySCF (32 atoms): 857 s on 16 vCPUs (AMD EPYC).", "def2-TZVPD single points in PySCF, in four functionals in SMD water, and in ωB97M-V also in C-PCM and a vacuum, 3 runs (23 atoms): 483 to 740 s each on 8 vCPUs (AMD EPYC, Intel Xeon)."]}